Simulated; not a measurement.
{"formula": "Ca4Bi2S", "space_group": "I4/mmm", "property": "relaxed structure and formation energy", "method": {"name": "r²SCAN+rVV10", "program": "dft", "known_error": "On compounds with a large volume per atom in our tests, it missed measured formation enthalpies by 0.06 eV per atom and volumes by 1.7% on average. Its competing phases and elements may have used one too. Put on one zero, their energies agreed within 0.13 meV per atom in nine of ten, but about one magnetic run in fifty ended in another state."}, "notes": ["A learned potential took the relaxation's first steps, and DFT finished it. No distortion of lower symmetry was looked for, except any that an order of spins or orbitals brings, so the crystal may be unstable against one.", "The values with spin–orbit coupling rest on a further run, with no atom moved. All the others leave it out. In our tests on four compounds of Pb, formation energies lay 0.12 eV per atom below measured enthalpies on average without the coupling, and 0.03 below with it.", "The hull is built from a list of measured and predicted phases of these elements, in the same method. Most of those were relaxed by a learned potential and then loosely by DFT, which in a few left the potential's cell as it was.", "Without spin–orbit coupling, which lowers free atoms of Tl, Pb, Bi and Po, the cohesive energy is too high.", "A label such as Ca1 counts that element's sites, in the structure's order.", "The formation energy is relative to fcc Ca, rhombohedral Bi and orthorhombic S₈.", "Our list of phases has no other structure of this formula, so none was compared.", "Without spin–orbit coupling, the gap in r²SCAN+rVV10 of a compound of Pb, Bi or Po can be far wider than the real one, as it is in PbTe and Bi₂Te₃.", "With spin–orbit coupling a gap in r²SCAN+rVV10 is usually too narrow, so it needn't be nearer the real one than the gap without."], "values": {"formation_energy_eV_per_atom": -1.4, "energy_above_hull_meV_per_atom": 64, "cohesive_energy_eV_per_atom": 3.83, "band_gap_eV": 1.06, "gap_is_direct": false, "least_direct_gap_eV": 1.11, "density_g_per_cm3": 4.6, "volume_Å3_per_atom": 31.48, "magnetic_order": "none", "formation_energy_with_spin_orbit_eV_per_atom": -1.379, "band_gap_with_spin_orbit_eV": 0.61, "least_direct_gap_with_spin_orbit_eV": 0.69, "dimensions_of_bonding": 3, "is_polar": false, "nearest_neighbours_Å": {"Ca–S": 2.58, "Ca–Bi": 3.15}, "neighbours": {"Ca1": "2 S at 2.58 Å (180° apart) and 4 Bi at 3.42 Å", "Ca2": "1 S at 2.88 Å and 5 Bi (1 at 3.15 and 4 at 3.70 Å)", "Bi": "9 Ca (1 at 3.15, 4 at 3.42 and 4 at 3.70 Å)", "S": "6 Ca (4 at 2.58 and 2 at 2.88 Å) [SCa₆ octahedron, uneven bonds]"}, "shortest_distances_of_other_pairs_Å": {"Ca–Ca": 3.65}, "lowest_mixture_of_other_formulas": [{"formula": "Ca3Bi2", "space_group": "Pnma", "share_of_atoms": 0.714, "formation_energy_eV_per_atom": -1.056, "structure_is_from": "our own calculations"}, {"formula": "CaS", "space_group": "Fm-3m", "share_of_atoms": 0.286, "formation_energy_eV_per_atom": -2.485, "structure_is_from": "the Materials Project"}], "energy_above_that_mixture_meV_per_atom": 64}, "structure": {"cell": {"a": 5.158, "c": 16.566}, "sites": [["Ca", "4c", 0, 0.5, 0], ["Ca", "4e", 0, 0, 0.1738], ["Bi", "4e", 0, 0, 0.3641], ["S", "2a", 0, 0, 0]], "relaxed_in": "r²SCAN+rVV10", "before_relaxation": {"source": "a calculated one from the Alexandria database", "space_group": "I4/mmm", "cell": {"a": 5.208, "c": 16.713}, "sites": [["Ca", "4c", 0, 0.5, 0], ["Ca", "4e", 0, 0, 0.1734], ["Bi", "4e", 0, 0, 0.3638], ["S", "2a", 0, 0, 0]]}}, "notes_on_the_results": {"notes": ["No moments survive from a start with parallel spins.", "The band gap is indirect, from Γ to the zone-boundary point k = (0, 0, 1). The least direct gap lies at Γ. Here k is in the reciprocal axes of the conventional cell."]}, "run_times": {"relaxation_and_ground_state": ["The learned potential PET-MAD, first guess at the structure, which DFT may not use (7 atoms): 12 s on 4 vCPUs (AMD EPYC).", "r²SCAN+rVV10 single point, 3 runs (7 atoms): from 6 s (32 k-points) to 13 s (36 k-points, spin-polarised) on 4 vCPUs (AMD EPYC), summing to 27 s.", "r²SCAN+rVV10 relaxation (7 atoms, 36 k-points, 5 steps): 9 s on 4 vCPUs (AMD EPYC).", "r²SCAN+rVV10 single point with band energies, 2 runs (7 atoms, 75 k-points): 5 s (bands at 6 k-points) and 11 s (bands at 49 k-points) on 4 vCPUs (AMD EPYC).", "r²SCAN+rVV10+SOC single point with band energies (7 atoms, 32 k-points, bands at 9 k-points): 14 s on 4 vCPUs (AMD EPYC).", "r²SCAN+rVV10+SOC single point with band energies (7 atoms, 32 k-points, with a search for the band edges over many further k-points): 10 s on 16 vCPUs (AMD EPYC).", "Together these used 7.9 vCPU-minutes."]}}